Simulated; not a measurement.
{"formula": "Bi2MgS4", "space_group": "R-3m", "property": "refractive index and optical absorption", "method": {"name": "r²SCAN+rVV10 by independent particles, moved to HSE06's gap, without excitons, local fields, phonons or spin–orbit coupling", "program": "dft", "known_error": "In our tests on 54 crystals with direct gaps over 1.2 eV, it missed the refractive index measured below the gap by 3% on average, while Abbe numbers were about a quarter too high, and absorption near the edge was often only half the measured."}, "notes": ["Local fields would lower the index and the absorption most for light polarised perpendicular to its layers. In our tests on four layered semiconductors, that index less the one within the layers was 0.2 to 0.6 too high, so a large birefringence may be half the real one, and a small one many times too small or of the wrong sign. If p, d or f levels of Bi form a band edge, spin–orbit coupling mixes them, which can brighten a weak or forbidden transition, though not one that parity forbids, and can shrink the spread between polarisations.", "The onsets share the error of HSE06's gap. In our tests on 56 compounds of Tl, Pb or Bi, HSE06 without spin–orbit coupling missed the measured gap by 0.5 eV on average, and was usually too wide.", "The remaining notes are on the crystal's structure and ground state.", "Without spin–orbit coupling, the gap in r²SCAN+rVV10 of a compound of Pb, Bi or Po can be far wider than the real one, as it is in PbTe and Bi₂Te₃.", "With spin–orbit coupling a gap in r²SCAN+rVV10 is usually too narrow, so it needn't be nearer the real one than the gap without."], "caution": "Some of these results are doubtful; see the notes after them.", "structure": {"cell": {"a": 3.925, "c": 37.413}, "sites": [["Mg", "3a", 0, 0, 0], ["Bi", "6c", 0, 0, 0.4225], ["S", "6c", 0, 0, 0.1285], ["S", "6c", 0, 0, 0.2963]], "relaxed_in": "r²SCAN+rVV10", "starting_structure": "a guess, made by putting other elements into a structure that a learned potential had relaxed, and scaling its cell"}, "values": {"refractive_index_at_long_wavelengths": 3.09, "electronic_permittivity": 9.58, "refractive_index_at_589_nm": 3.53, "refractive_index_at_589_nm_by_polarisation": {"across c": 3.58, "along c": 3.42}, "birefringence_at_long_wavelengths": 0.09, "birefringence_at_589_nm": 0.157, "abbe_number": null, "onset_of_direct_absorption_at_1_per_μm_eV": 2.31, "onset_above_band_gap_eV": 0.55, "onset_of_direct_absorption_at_10_per_μm_eV": 2.83, "direct_absorption_at_589_nm_per_μm": 0.54, "efficiency_of_an_ideal_solar_cell_0.5_μm_thick_by_direct_absorption_percent": 16.5}, "ground_state": {"method": "r²SCAN+rVV10", "program": "dft", "energy_above_hull_meV_per_atom": 48, "magnetic_order": "none"}, "notes_on_the_results": {"notes": ["Every transition is moved up by 0.26 eV, which makes the least direct gap 1.76 eV, as in HSE06. That is also its band gap.", "The transition across r²SCAN+rVV10's least direct gap, at Γ, is weak: its Kane energy 2|p|²/m is 0.50 eV, as a mean over polarisations (0.00 across c and 1.5 along c). The first transition at that point whose mean Kane energy is 1 eV or more lies 1.24 eV higher.", "Direct absorption that is under 1 per μm, but can still matter in a thick piece, begins at the least direct gap of 1.76 eV.", "Some polarisation reaches 1 per μm at 1.89 eV, and at 2.35 eV all of them do, a spread of 0.45 eV. By axis, it is first reached at 2.35 eV across c and 1.89 eV along c.", "Up to 9 eV, the mean ε₂, smoothed by 0.1 eV, has peaks of 22 at 4.1 eV and 4.5 at 8.2 eV.", "Light of 589 nm lies above the direct gap, so the index there is the real part of a complex one, which we haven't tested and which can change fast with the wavelength. The mean index rises by 0.5280 from 656 to 486 nm, for an Abbe number of 4.8, which doesn't count, since the crystal absorbs at or near those wavelengths.", "Sunlight (AM1.5G) offers 20.8 mA/cm² above the band gap of 1.76 eV, of which a film 500 nm thick on a mirror, with no reflection at its front, absorbs 12.4. With only the radiative loss of a perfect absorber with that gap, a film's efficiency would be 16.5%.", "Spin–orbit coupling, which is left out, narrows the least direct gap by 0.69 eV, and may move the onsets by as much. The absorption at 589 nm could then be much stronger. A solar cell's efficiency could be far from this one.", "The remaining notes are on the crystal's structure and ground state.", "Another structure of this formula, one from OQMD in space group C2/m, lies 48 meV per atom below the crystal."]}, "run_times": {"this_property": ["HSE06 single point with band energies (7 atoms, 98 k-points, bands at 2 k-points): 13 s on 16 vCPUs (AMD EPYC).", "r²SCAN+rVV10 single point with independent-particle optics (7 atoms, 98 k-points, 64 bands, k·p interpolation between the k-points): 21 s on 4 vCPUs (AMD EPYC).", "r²SCAN+rVV10 single point with independent-particle optics (7 atoms, 98 k-points, 1 k-point for the optics, 11 empty bands): 12 s on 4 vCPUs (AMD EPYC).", "Together these used 5.7 vCPU-minutes."]}}